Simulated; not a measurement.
{"formula": "Ti11Ir4Zn9", "space_group": "Cmmm", "property": "magnetic ground state among collinear orders", "method": {"name": "r²SCAN", "program": "dft", "known_error": "On metals with no moment on V to Ni or in an f shell in our tests, it told rightly whether a magnet has a net moment or is an antiferromagnet in 4 of 7, gave moments to 7 of 18 that have no magnetic order, and made weak magnets' moments several times too large. Its competing phases and elements may have used any of our builds. Put on one zero, their energies agreed within 0.13 meV per atom in nine of ten, but about one magnetic run in fifty ended in another state."}, "notes": ["The moments are spins alone, and a site's is that within a sphere whose radius is about 0.4 of its atom's shortest bond.", "A label such as Ti1 counts that element's sites, in the structure's order.", "The values with spin–orbit coupling rest on a further run, with no atom moved and the spins started along c. All the others leave it out.", "r²SCAN can give a metal moments that are too large, or that the real one lacks, and can choose the wrong order."], "caution": "Some of these results are doubtful; see the notes after them.", "structure": {"cell": {"a": 12.93, "b": 19.501, "c": 2.972}, "sites": [["Ti", "2a", 0, 0, 0], ["Ti", "4g", 0.2947, 0, 0], ["Ti", "4i", 0, 0.158, 0], ["Ti", "4i", 0, 0.3653, 0], ["Ti", "8p", 0.2307, 0.1757, 0], ["Ir", "8q", 0.1569, 0.3967, 0.5], ["Zn", "2c", 0.5, 0, 0.5], ["Zn", "8q", 0.1029, 0.2613, 0.5], ["Zn", "8q", 0.1391, 0.071, 0.5]], "relaxed_in": "r²SCAN", "starting_structure": "a calculated one from the Alexandria database"}, "values": {"magnetic_order": "ferromagnetic", "kind_of_order_is_decided_in_this_method": true, "net_moment_μB_per_formula_unit": 2.93, "magnetisation_T": 0.091, "site_moments_μB": {"Ti1": 0.55, "Ti2": -0.05, "Ti3": 0.98}, "spin_polarisation_at_fermi_level_percent": -1, "with_spin_orbit": {"sizes_of_spin_moments_μB": {"Ti": {"from": 0.01, "to": 0.97}}, "net_spin_moment_μB_per_formula_unit": 2.88}, "without_it_on_the_same_k_points": {"sizes_of_spin_moments_μB": {"Ti": {"from": 0.01, "to": 0.97}}, "net_spin_moment_μB_per_formula_unit": 2.9}, "list_of_orders": [{"order": "parallel spins", "energy_meV_per_magnetic_atom": 0}, {"order": "spins opposed in none of the Ti1–Ti1 pairs at 2.97 Å, none of the Ti1–Ti3 pairs at 3.08 Å and half of the Ti3–Ti3 pairs at 7.39 Å", "energy_meV_per_magnetic_atom": 6.6}, {"order": "spins opposed in none of the Ti1–Ti1 pairs at 2.97 Å, none of the Ti1–Ti3 pairs at 3.08 Å and all of the Ti3–Ti3 pairs at 7.39 Å", "energy_meV_per_magnetic_atom": 11.6}, {"order": "spins opposed in all of the Ti1–Ti1 pairs at 2.97 Å, none of the Ti1–Ti3 pairs at 3.08 Å and half of the Ti3–Ti3 pairs at 7.39 Å", "energy_meV_per_magnetic_atom": 19.0}]}, "ground_state": {"method": "r²SCAN", "program": "dft", "energy_above_hull_meV_per_atom": 45}, "notes_on_the_results": {"notes": ["By their coarse meshes of k-points, the list's energies can be several meV off.", "The polarisation is averaged over about 0.1 eV, and is negative since it favours the minority spin.", "This is the lowest state found from 15 collinear starts. The list's distances and energies, per magnetic atom, are from rougher runs with fewer k-points, on the structure relaxed from parallel spins. With the full k-points, and relaxed only where that promised a gain, the best other state lies 6.4 meV per magnetic atom higher. The list leaves out further states, from +14.1 up. The atoms that count as magnetic here are 3/11 of the Ti."]}}